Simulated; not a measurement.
{"formula": "Pb2MgTeO6", "space_group": "Fm-3m", "property": "effective masses", "method": {"name": "r²SCAN without spin–orbit coupling or phonons, as the bare bands' conductivity masses, averaged over each edge's carriers at 300 K", "program": "The DFT code and BoltzTraP2 26.3.1", "known_error": "Without spin–orbit coupling, masses in compounds of Tl, Pb, Bi, Po or At can be far off, and in our tests on two lead chalcogenides were about four times the measured ones or more."}, "notes": ["The distance to the next band is the least at one k-point, among the states within 0.1 eV of the edge.", "Spin–orbit coupling on its heavy atoms can change the masses markedly.", "The remaining notes are on the crystal's structure and ground state.", "The gap in r²SCAN is typically 20 to 30% too narrow, by our tests.", "With spin–orbit coupling a gap in r²SCAN is usually too narrow, so it needn't be nearer the real one than the gap without."], "caution": "Some of these results are doubtful; see the notes after them.", "values": {"electron_mass_mₑ": 0.5, "electron_density_of_states_mass_mₑ": 0.5, "effective_density_of_conduction_states_at_300_K_per_cm3": 8.8e+18, "conduction_bottom_at": "Γ", "distance_to_the_next_conduction_band_eV": 3.59, "hole_mass_mₑ": 1.1, "hole_density_of_states_mass_mₑ": 3.2, "effective_density_of_valence_states_at_300_K_per_cm3": 1.4e+20, "valence_top_at": "X", "distance_to_the_next_valence_band_eV": 0.0}, "structure": {"cell": {"a": 7.985}, "sites": [["Pb", "8c", 0.25, 0.25, 0.25], ["Mg", "4a", 0, 0, 0], ["Te", "4b", 0.5, 0.5, 0.5], ["O", "24e", 0.2595, 0, 0]], "relaxed_in": "r²SCAN", "starting_structure": "a measured one from the Crystallography Open Database"}, "ground_state": {"method": "r²SCAN", "program": "dft", "energy_above_hull_meV_per_atom": 6, "magnetic_order": "none"}, "notes_on_the_results": {"notes": ["With spin–orbit coupling the conduction bottom is at X, so the electrons' masses may differ from these."]}, "run_times": {"this_property": ["r²SCAN single point with band energies, 3 runs (10 atoms, 4×4×4 k-mesh): from 6 s (bands at 22 k-points) to 14 s (bands at 116 k-points) on 4 vCPUs (AMD EPYC), summing to 33 s.", "r²SCAN single point with band energies, 3 runs (10 atoms, 4×4×4 k-mesh): from 6 s (bands at 249 k-points) to 12 s (bands at 320 k-points) on 16 vCPUs (AMD EPYC), summing to 27 s.", "BoltzTraP2, band interpolation and Boltzmann transport (10 atoms, 4 bands, 535 irreducible k-points): 20 s on 4 vCPUs (AMD EPYC).", "Together these used 11 vCPU-minutes."]}}